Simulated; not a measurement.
{"formula": "Pd3Pt3B2", "space_group": "Cmcm", "property": "Bader charges", "method": {"name": "r²SCAN, with Bader's analysis of the density", "program": "our DFT code", "known_error": "In our tests on over 100 crystals, our DFT code's and VASP's mean charges of an element differed by 0.01 e in the median, and by about 0.3 e at most, in perchlorates, where our DFT code's match a calculation with all the electrons."}, "notes": ["Sites are numbered by element in the order of the structure's list, and are given only where an element's atoms differ by 0.05 e or more.", "A Bader charge is not an oxidation state: in a salt it's usually smaller, and in an alloy it also counts how the atoms share the space.", "Our own script averages the atoms' charges, and gives any maximum of the density on a bond between two like atoms of a non-metal or metalloid to those atoms.", "Electrons between the atoms, as in an electride, count as an atom's unless the density has a maximum there.", "The values leave out spin–orbit coupling."], "structure": {"cell": {"a": 3.718, "b": 10.321, "c": 11.146}, "sites": [["Pd", "4c", 0, 0.1354, 0.25], ["Pd", "8f", 0, 0.4872, 0.1262], ["Pt", "4c", 0, 0.8323, 0.25], ["Pt", "8f", 0, 0.1501, 0.0074], ["B", "8f", 0, 0.3111, 0.6136]], "relaxed_in": "r²SCAN", "starting_structure": "a calculated one from the Alexandria database"}, "values": {"mean_charges_e": {"Pd": 0.01, "Pt": -0.32, "B": 0.47}, "charges_of_unlike_sites_e": {"Pd1": 0.11, "Pd2": -0.04, "Pt1": -0.4, "Pt2": -0.28}, "mean_basin_volumes_Å3": {"Pd": 14.6, "Pt": 17.0, "B": 6.0}}, "ground_state": {"method": "r²SCAN", "program": "our DFT code", "energy_above_hull_meV_per_atom": 23, "magnetic_order": "none"}, "run_times": {"this_property": ["Our DFT code, r²SCAN single point with Bader charges (16 atoms, 450 k-points): 18 s on 16 vCPUs (AMD EPYC)."]}}